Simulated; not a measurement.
{"formula": "Ag2CdSiTeS3", "space_group": "Cm", "property": "Raman spectrum", "method": {"name": "harmonic modes at Γ, from force constants, Born charges and Raman tensors by perturbation theory in r²SCAN, with Placzek's formula for a powder's areas at 532 nm and 300 K, off resonance", "program": "The DFT code, with our own scripts for the modes, their symmetries and their areas", "known_error": "In our tests on 40 insulators, half of 110 measured Raman lines were met within 1.4%, and nine in ten within 7%; the line of largest area was the one that is measured strongest in 8 of 10 crystals (whose spectra we took from memory), and no efficiency was set against a measured one."}, "notes": ["Strongest means of largest area. Widths aren't calculated, and a narrow line may stand taller.", "Only a few kinds of bond are examined in naming a mode's motion, so it may also stretch others.", "Stability away from Γ wasn't calculated.", "The values leave out spin–orbit coupling.", "The remaining notes are on the crystal's structure and ground state.", "r²SCAN puts Cu's and Ag's filled d levels too high, so such a compound's gap is typically 0.6 to 1.1 eV too narrow, and can close."], "caution": "Some of these results are doubtful; see the notes after them.", "structure": {"cell": {"a": 8.236, "b": 7.94, "c": 7.135, "beta": 123.92}, "sites": [["Ag", "4b", 0, 0.2085, 0], ["Cd", "2a", 0.4714, 0, 0.4702], ["Si", "2a", 0.9532, 0, 0.4617], ["Te", "2a", 0.3198, 0, 0.7367], ["S", "2a", 0.8454, 0, 0.6725], ["S", "4b", 0.3625, 0.2832, 0.2453]], "relaxed_in": "r²SCAN", "starting_structure": "a calculated one from the Open Quantum Materials Database"}, "values": {"lines_allowed_by_symmetry": 21, "strongest_line_cm-1": 220, "strongest_line_percent_of_area": 22, "strongest_line_efficiency_1e-9_per_cm_per_sr": 1000, "total_efficiency_1e-9_per_cm_per_sr": 4500, "lines": [{"frequency_cm-1": 36, "symmetry": "A″", "area_percent_of_strongest": null, "kinetic_energy_and_motion": "Cd 48%, Ag 33%"}, {"frequency_cm-1": 38, "symmetry": "A′", "area_percent_of_strongest": null, "kinetic_energy_and_motion": "Ag 52%, Cd 26%, Te 16%"}, {"frequency_cm-1": 48, "symmetry": "A″", "area_percent_of_strongest": null, "kinetic_energy_and_motion": "Ag 87%"}, {"frequency_cm-1": 60, "symmetry": "A′", "area_percent_of_strongest": 25, "kinetic_energy_and_motion": "Ag 80%"}, {"frequency_cm-1": 67, "symmetry": "A″", "area_percent_of_strongest": 10, "kinetic_energy_and_motion": "Ag 90%"}, {"frequency_cm-1": 75, "symmetry": "A′", "area_percent_of_strongest": 20, "kinetic_energy_and_motion": "Cd 66%, Ag 17%"}, {"frequency_cm-1": 109, "symmetry": "A′", "area_percent_of_strongest": 20, "kinetic_energy_and_motion": "Te 46%, Ag 44%"}, {"frequency_cm-1": 115, "symmetry": "A″", "area_percent_of_strongest": 34, "kinetic_energy_and_motion": "Te 50%, Ag 33%"}, {"frequency_cm-1": 144, "symmetry": "A′", "area_percent_of_strongest": 11, "kinetic_energy_and_motion": "Cd 47%, Te 37%"}, {"frequency_cm-1": 167, "symmetry": "A″", "area_percent_of_strongest": 9, "kinetic_energy_and_motion": "S 47%, Te 19%"}, {"frequency_cm-1": 170, "symmetry": "A′", "area_percent_of_strongest": 30, "kinetic_energy_and_motion": "S 46%, Te 19%, Ag 17%; shifts SiS₃ groups"}, {"frequency_cm-1": 208, "symmetry": "A″", "area_percent_of_strongest": 14, "kinetic_energy_and_motion": "S 87%; turns SiS₃ groups"}, {"frequency_cm-1": 220, "symmetry": "A′", "area_percent_of_strongest": 100, "kinetic_energy_and_motion": "S 75%; stretches Ag–S"}, {"frequency_cm-1": 235, "symmetry": "A″", "area_percent_of_strongest": 11, "kinetic_energy_and_motion": "S 86%; turns SiS₃ groups"}, {"frequency_cm-1": 259, "symmetry": "A′", "area_percent_of_strongest": 5, "kinetic_energy_and_motion": "S 78%; turns SiS₃ groups"}, {"frequency_cm-1": 260, "symmetry": "A″", "area_percent_of_strongest": 13, "kinetic_energy_and_motion": "S 92%; bends SiS₃ groups"}, {"frequency_cm-1": 273, "symmetry": "A′", "area_percent_of_strongest": 35, "kinetic_energy_and_motion": "S 93%; bends SiS₃ groups"}, {"frequency_cm-1": 318, "symmetry": "A′", "area_percent_of_strongest": 99, "kinetic_energy_and_motion": "S 63%, Si 31%; bends SiS₃ groups"}, {"frequency_cm-1": 417, "symmetry": "A′", "area_percent_of_strongest": 7, "kinetic_energy_and_motion": "S 50%, Si 49%; stretches Si–S symmetrically"}, {"frequency_cm-1": 463, "symmetry": "A″", "area_percent_of_strongest": 1, "kinetic_energy_and_motion": "Si 62%, S 38%; stretches Si–S antisymmetrically"}, {"frequency_cm-1": 499, "symmetry": "A′", "area_percent_of_strongest": "<1", "kinetic_energy_and_motion": "Si 63%, S 37%; stretches Si–S antisymmetrically"}], "optical_modes_by_where_symmetry_allows_them": {"Raman and infrared": "12A′ + 9A″"}, "mean_electronic_permittivity": 6.68}, "ground_state": {"method": "r²SCAN", "program": "dft", "energy_above_hull_meV_per_atom": 72, "magnetic_order": "none"}, "notes_on_the_results": {"notes": ["Its lines under 50 cm⁻¹ aren't counted among the strongest, in the shares or in the efficiencies. They lie close to the laser's own line, and their areas go nearly as the inverse square of an unsure frequency. As calculated, and in percent of the strongest line above 50 cm⁻¹, those areas are under 1 at 36, 26 at 38 and 7 at 48 cm⁻¹.", "The line at 318 cm⁻¹ is 99% as strong as the strongest, so a small error could make them change places.", "In the vibration at 220 cm⁻¹, with the largest move of an atom taken as 0.1 Å, the first-order changes of length include +0.06 Å for Si–Te (2.52 Å long), −0.11 to +0.04 Å for Ag–S (2.55 to 2.56 Å long) and −0.02 to +0.04 Å for Cd–S (2.57 to 2.61 Å long, and changing most at 2.61).", "For the three strongest lines above 50 cm⁻¹, the sites with at least 15% of the kinetic energy are: S2 (74%) in the A′ line at 220 cm⁻¹; S2 (42%), Si (31%) and S1 (21%) in the A′ line at 318 cm⁻¹; S2 (69%) and S1 (23%) in the A′ line at 273 cm⁻¹. An element's sites are numbered in the structure's order.", "With a least direct gap of only 1.16 eV in r²SCAN, the Raman strengths are rough, and in our test a gap of 1.2 eV gave ZnO the wrong strongest line. They grow fast as a gap narrows, so any error in the gap shows in them, and a laser of 2.33 eV that is near the real gap, or above it, gives other strengths, by resonance.", "Polar modes are given at their transverse frequencies, with only the Raman area that is scattered within about 15 cm⁻¹ of those. Their longitudinal and oblique waves scatter at other frequencies, up to 523 cm⁻¹, and are left out of the lines, the total and the shares."]}, "run_times": {"this_property": ["r²SCAN DFPT Γ-point phonons, permittivity and Born charges with their ground state (8 atoms, 128 k-points, 432-point k-mesh for the density and further k-points of its own for the field's response): 7 s on one H100 GPU.", "r²SCAN DFPT Raman tensors and χ⁽²⁾ with their ground state (8 atoms, 4×4×4 k-mesh, 800-point k-mesh for the density and further k-points of its own for the field's response): 8.3 min on 16 vCPUs (AMD EPYC).", "Together these used 2.2 vCPU-hours and 7 s of an H100."]}}